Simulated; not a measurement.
{"formula": "Sr5NbN5", "space_group": "Pbcm", "property": "a calculation that gave no result", "of": {"calculation": "a search for hops in a learned potential", "settings": {"ion": "N", "by": "interstitial"}}, "method": {"name": "a search for hops in a learned potential, for the crystal as relaxed in r²SCAN", "program": "UPET 0.3.1, and the DFT code"}, "notes": ["The remaining notes are on the crystal's structure and ground state.", "The gap in r²SCAN is typically 20 to 30% too narrow, by our tests."], "structure": {"cell": {"a": 6.456, "b": 17.898, "c": 7.289}, "sites": [["Sr", "4c", 0.0412, 0.25, 0], ["Sr", "4d", 0.1855, 0.0805, 0.25], ["Sr", "4d", 0.495, 0.735, 0.25], ["Sr", "8e", 0.2913, 0.5753, 0.0065], ["Nb", "4d", 0.2783, 0.4069, 0.25], ["N", "4d", -0.0034, 0.4482, 0.25], ["N", "4d", 0.1423, 0.6761, 0.25], ["N", "4d", 0.4746, 0.489, 0.25], ["N", "8e", 0.352, 0.1539, 0.5317]], "relaxed_in": "r²SCAN", "starting_structure": "a measured one from the Crystallography Open Database"}, "ground_state": {"method": "r²SCAN", "program": "dft", "energy_above_hull_meV_per_atom": 0, "magnetic_order": "none"}, "notes_on_the_results": {"notes": ["No barrier is given for interstitial N, since the search in the learned potential failed to reach the saddle of a hop that may decide the barrier, and a second search, in PET-OMat, gave no sound path either. So DFT had no sound path to calculate. The search ran in the learned potential PET-MAD, in a supercell of 88 atoms that repeats every 9.7 Å, with the crystal's lattice held. The interstitial and its saddles were then relaxed again in a cell of 264 atoms (14.6 Å), whose energies are given. The potential has no notion of charge. The interstitial can rest in several forms. Form A is at (0.05, 0.87, 0.25), with 1 Nb at 2.22 Å and 1 N at 1.53 Å. Form B, which is 0.14 eV higher, is at (0.18, 0.65, 0.18), with 1 N at 1.33 Å. Form C, which is 0.34 eV higher, is at (0.23, 0.70, 0.25), with 1 N at 1.33 Å. Form D, which is 0.34 eV higher, is at (0.06, 0.65, 0.25), with 1 N at 1.33 Å. Form E, which is 0.50 eV higher, is at (0.04, 0.47, 0.11), with 1 Nb at 2.17 Å and 1 N at 1.50 Å. Form F, which is 0.57 eV higher, is at (0.16, 0.75, 0.25), with 1 N at 1.43 Å. Form G is 0.61 eV higher. Energies are counted from the interstitial's lowest form. The interstitial's lowest hops are one from form A to form E, in which 2 atoms move together, by 1.46 and 1.13 Å, with its saddle at 0.50 eV; one from form B to form C, of 0.69 Å, at 0.62 eV; one from form B to form F, of 1.39 Å in the ab plane, at 0.63 eV; one from form D to form F, of 1.39 Å in the ab plane, at 0.65 eV; one from form B to form B, of 0.69 Å, at 1.03 eV. Of 120 candidate hops, 29 were followed to a saddle, and 14 of those proved to be several hops in a row. The search dropped 10 of the 120 beforehand, for lying over about 5 eV halfway or for sliding to another resting place. As the potential relaxes them, without DFT, the hops that it followed to a saddle cross the crystal along c at 2.19 eV, which is at best an upper limit. That figure doesn't count as a value. Halfway along, and roughly relaxed by the potential in the smaller cell, one hop whose saddle wasn't reached lies at 2.14 eV. The search broke down there, so that is no result. Its band had its highest image at 10.10 eV when given up, which is no result either. The search was then repeated with PET-OMat as the potential. As the potential relaxes them, without DFT, the hops that it followed to a saddle cross the crystal along c at 2.37 eV, which is at best an upper limit. That figure doesn't count as a value. Halfway along, and roughly relaxed by the potential in the smaller cell, one hop whose saddle wasn't reached lies at 0.25 eV. The search broke down there, so that is no result. Its band had its highest image at 14.40 eV when given up, which is no result either. Every barrier, place, length and energy here, but the perfect crystal's, comes from structures that the learned potential relaxed and DFT didn't. Fixed settings of the search for hops, unless a run says otherwise: BFGS relaxes the defect's forms to 0.015 eV/Å or for 150 steps, whichever comes first. Each hop is first relaxed halfway along, in up to 5 of the roomiest ways past the atoms in between. Only hops that may bear on a barrier, and a few more, get a band, by one of those ways. Another way gets one only if its middle lies below that band's top, so a lower way can be missed. A band starts with 5 to 9 images between its ends, and has springs of 1 eV/Å² and the improved tangent. FIRE moves it to 0.3 eV/Å or for 25 steps, and then, with its top image climbing and looser limits for the others, to 0.04 eV/Å or for 80 steps. A band that passes a resting place is split there. A top image that hasn't settled is then moved on its own, by BFGS. A hop is given up if its ends relax to other places, if over 0.12 eV/Å is left on its top image, or if an atom jumps over 2.2 Å between images. In a larger cell BFGS relaxes each form and saddle to 0.01 eV/Å or for 110 steps, with a saddle kept from moving along its unstable mode, or along its band if none is found. It counts as lost there if its fastest atom's distance to one of its 4 nearest neighbours changes by over 0.3 Å. Any band still running 120 minutes into the search is stopped, and so is any relaxation at 180 minutes. Fixed settings of the denser bands in PET-MAD: up to 12 hops that still have no saddle, and may decide the easiest path or the barrier that was asked for, get such bands from two starts, and keep the lower. Those have 7 to 35 images between their ends, whatever number the run has set, and springs of 5 eV/Å². FIRE moves them whole for up to 250 steps, and only then do their top images climb, by BFGS. They are given up 220 minutes into the search, and in this potential the search's other two limits on time are 180 minutes longer than usual. Within one search, any second potential only recalculates the energies, with no atom moved, and its figures aren't given here."]}, "run_times": {"this_calculation": ["The learned potential PET-MAD, relaxations and nudged elastic bands for an interstitial's hops, then single points of the smaller cell in PET-OMat (89 atoms, at least 29 paths, minima and saddles relaxed again with 265 atoms): 5.1 h on 16 vCPUs (AMD EPYC).", "The learned potential PET-OMat, relaxations and nudged elastic bands for an interstitial's hops, then single points of the smaller cell in PET-MAD (89 atoms, at least 43 paths, minima and saddles relaxed again with 265 atoms): 5.1 h on 16 vCPUs (AMD EPYC).", "Together these used 163 vCPU-hours."]}}